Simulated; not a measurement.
{"step": "CH3C(C)O* → CH2C(C)O* + H*", "face": "Mo(110)", "about": "Part of a network of reactions for the thermal atomic layer deposition of Mo on itself. The slab was cut from the crystal at rev-vdW-DF2's lattice (a = 3.149 Å), and is 6.7 Å thick, with its lowest 50% of atoms held. In rev-vdW-DF2's tests of this slab with Cl, CO and an adatom, a finer k-mesh than the energies' moved an energy of adsorption by up to 0.03 eV (1.5%), a wider cell (where the site was the same) by 0.02 eV (0.8%), and more held layers by 0.02 eV (0.9%), where the percentages are of those energies' mean size. ", "method": "Plane-wave PAW DFT in our DFT code. rev-vdW-DF2 made the structures and vibrations, from starts that learned potentials proposed, and r²SCAN+rVV10, optB88-vdW and RPBE are single points on those structures. optB88-vdW is close kin to rev-vdW-DF2, so their agreement shows little, and RPBE has no dispersion, so it binds large fragments too weakly. A star marks what is adsorbed. Each fragment is alone in its cell on a clean face, where a film that grows is crowded and rough. Energies are electronic, with no zero-point energy unless they say so. The slab is Mo64, with its lowest 32 atoms held, in a cell of 1.12 nm² by 25 Å, with a dipole correction. Its k-mesh is 2×2 shifted for structures and 3×3 for energies, which are extrapolated from a Gaussian smearing of 0.2 eV. Each energy had a search for lower electronic states. rev-vdW-DF2's also tested for a magnet, and the other methods have spin only where it found one. Wavenumbers are with the slab held still, so by the reduced mass the stretch of a bond to one of its atoms is too low, by up to about half where that atom is much the lighter. Reactants and products are each at their lowest found, and apart, from runs that aren't among those timed here. Atoms count as bonded within 1.22 times the sum of their covalent radii plus 0.1 Å, and hollows of different stacking aren't told apart.", "search": "The learned potential PET-MAD began 18 scans and 40 guesses with the bonds half made, and refined the lowest, which it also tried at 24 other places. Another learned potential climbed from 32 copies of the lowest tops. DFT tried 3 of the lowest paths, and a lower one may exist. Moves between sites and conformers are taken to be faster than the step. One calculator jumped between all these structures, which is the likely cause of any warning on its trajectory's energy.", "known_errors": ["Against 15 barriers of small molecules on Ru, Rh, Ir and NiAl, derived from measurements (three are those of functionals that match molecular beams, one of them RPBE), the mean absolute error was 0.41 eV (46% of the mean size) in rev-vdW-DF2, 0.50 (55%) in r²SCAN+rVV10, 0.35 (39%) in optB88-vdW and 0.16 (18%) in RPBE. On average rev-vdW-DF2 put the 7 from the gas 0.56 eV (77%) too low, the 5 splittings on the surface 0.29 eV (31%) too low and the 3 recombinations 0.28 eV (22%) too high. In rev-vdW-DF2, 29 differences between them of over 0.2 eV (0.87 on average) were 58% off, and 86% had the right sign. So rev-vdW-DF2 missed our pass mark (0.2 eV and 25%, with differences under 50% off and 85% right in sign). RPBE met it. Trends between faces are barely tested. No measured case had a halogen, a precursor or a large ligand, or was on Mo or a silicide.", "A random 162 steps were searched again on PET-MAD alone, about three times as hard and from another seed. In rev-vdW-DF2 its top was over 0.1 eV lower (about 14% of a typical barrier) in 24, and that much higher in 11. Only 10 of the lower ones were converged saddles that lead to the products, and those were at most 0.5 eV lower.", "As a test of the program alone, VASP made r²SCAN+rVV10 single points on the same structures for 1099 steps of smaller fragments without spin. Its barriers differed from our DFT code's by a mean 0.004 eV (0.6% of their mean size), and by at most 0.03."], "outcome": "The top is a saddle that was converged on DFT's forces, with a negative curvature along its mode. DFT relaxations from its two sides gave the structures before and after it. Those could stop at 0.05 eV/Å, so either may be a shelf and no true minimum.", "top_above_the_reactants_eV": {"rev-vdW-DF2": 0.56, "r²SCAN+rVV10": 0.56, "optB88-vdW": 0.65, "RPBE": 0.74, "range": "0.18 eV, 29% of their mean size (0.09 eV without RPBE)"}, "reaction_energy_eV": {"rev-vdW-DF2": -0.24, "r²SCAN+rVV10": -0.32, "optB88-vdW": -0.2, "RPBE": -0.05, "range": "0.27 eV, 133% of their mean size (0.12 eV without RPBE)", "signs": "agree"}, "rates": {"about": "By transition-state theory, at kT/h over the highest in free energy of the top and the two sides, with no tunnelling, diffusion or count of equivalent paths. Where two fragments meet, a constant is per site, and is to be multiplied by both coverages. The adsorbate's atoms vibrate harmonically on a rigid slab, with imaginary modes and those under 50 cm⁻¹ raised to that, which understates the entropy of what is loosely bound.", "°C": [200, 300, 400], "forward": {"rev-vdW-DF2_zero_point_change_to_the_top_eV": -0.15, "rev-vdW-DF2_prefactor_over_the_top_at_300_°C_per_s": "2.7e+12", "log10_rate_constant_per_s": {"rev-vdW-DF2": [8.0, 8.8, 9.4], "r²SCAN+rVV10": [8.1, 8.9, 9.4], "optB88-vdW": [7.1, 8.0, 8.7], "RPBE": [6.1, 7.2, 8.0], "range": [2.0, 1.7, 1.4], "range_without_RPBE": [1.0, 0.9, 0.7]}}, "backward": {"rev-vdW-DF2_zero_point_change_to_the_top_eV": -0.03, "rev-vdW-DF2_prefactor_over_the_top_at_300_°C_per_s": "1.3e+13", "log10_rate_constant_per_s": {"rev-vdW-DF2": [4.8, 6.3, 7.4], "r²SCAN+rVV10": [4.0, 5.6, 6.8], "optB88-vdW": [4.2, 5.8, 6.9], "RPBE": [4.9, 6.4, 7.4], "range": [0.9, 0.8, 0.6], "range_without_RPBE": [0.8, 0.7, 0.6]}}}, "in_rev-vdW-DF2": {"apart": {"CH3C(C)O*": "C to 3 Mo; C to 2 Mo; O to 2 Mo", "CH2C(C)O*": "C to 3 Mo; C to 1 Mo (×2); O to 2 Mo", "H*": "H to 3 Mo"}, "along_the_path": {"before": {"eV_against_the_top_on_the_structures_mesh": -0.14, "parting_C3–H5_Å": 1.17, "bonded": "C to 4 Mo; C to 2 Mo; C to 1 Mo; H to 1 Mo; O to 2 Mo"}, "top": {"eV_against_the_top_on_the_structures_mesh": 0.0, "parting_C3–H5_Å": 1.51, "bonded": "C to 4 Mo; C to 2 Mo; C to 1 Mo; H to 1 Mo; O to 2 Mo"}, "after": {"eV_against_the_top_on_the_structures_mesh": -0.4, "parting_C3–H5_Å": 2.42, "bonded": "C to 4 Mo; C to 2 Mo; C to 1 Mo; H to 3 Mo; O to 2 Mo"}}, "at_the_top": {"bonds_to_the_slab_Å": {"C1–Mo(s)": [2.09, 2.17, 2.36, 2.43], "C2–Mo(s)": [2.28, 2.48], "C3–Mo(s)": [2.41], "H5–Mo(s)": [1.84], "O7–Mo(s)": [2.12, 2.35]}, "own_bonds_Å": {"C1–C2": 1.44, "C2–C3": 1.44, "C3–H4": 1.09, "C3–H6": 1.09, "C2–O7": 1.39}, "bader_charge_e": -1.67, "bader_charges_e": {"C1": -0.86, "C2": 0.38, "C3": -0.1, "H4": 0.07, "H5": -0.17, "H6": 0.07, "O7": -1.07}, "work_function_eV": {"clean": 4.84, "with_it": 4.56}, "d_band_centre_of_the_bonded_atoms_when_clean_eV": -0.21, "largest_move_of_a_slab_atom_Å": 0.27, "wavenumbers_cm-1": "896i 146 183 263 322 339 364 418 494 600 644 824 890 991 1065 1153 1270 1395 1611 3013 3101", "structure_Å": "C1 0.00 0.00 1.22; C2 -0.38 1.19 1.95; C3 -1.69 1.39 2.52; H4 -2.14 0.52 3.00; H5 -2.80 1.66 1.54; H6 -1.82 2.33 3.06; O7 0.49 2.27 1.82; Mo(s) -0.94 -1.46 0.05; Mo(s) -1.75 1.15 0.13; Mo(s) 1.77 -1.22 0.09; Mo(s) 1.18 1.38 0.03; Mo(s) -0.01 3.80 0.11"}}, "run_times": ["a search for a fragment's poses with the learned potential PET-MAD (71 atoms): 260 s on 16 vCPUs (AMD EPYC).", "a search for a step's saddles with the learned potential PET-MAD (71 atoms): 665 s on 16 vCPUs (AMD EPYC).", "rev-vdW-DF2 search for a saddle and its ends in our DFT code, with the learned potential PET-MAD choosing the steps, 2 runs (71 atoms): 675 to 706 s each on 16 vCPUs (AMD EPYC).", "rev-vdW-DF2 relaxation of a slab in our DFT code (64 atoms): 29 s on 16 vCPUs (AMD EPYC).", "rev-vdW-DF2 single point on a slab in our DFT code, with a search for lower electronic states, 3 runs (64 to 71 atoms): 20 to 625 s each on 16 vCPUs (AMD EPYC).", "r²SCAN+rVV10 single point on a slab in our DFT code, with a search for lower electronic states, 2 runs (64 to 71 atoms): 166 to 247 s each on 16 vCPUs (AMD EPYC).", "optB88-vdW single point on a slab in our DFT code, with a search for lower electronic states, 2 runs (64 to 71 atoms): 41 to 92 s each on 16 vCPUs (AMD EPYC).", "RPBE single point on a slab in our DFT code, with a search for lower electronic states, 2 runs (64 to 71 atoms): 45 to 71 s each on 16 vCPUs (AMD EPYC).", "searches for saddles and their ends with a learned potential, and not DFT (71 atoms): 12 s on one shared H100.", "rev-vdW-DF2 force constants of an adsorbate by finite differences in our DFT code, 2 runs (71 atoms): 357 to 610 s each on 16 vCPUs (AMD EPYC)."]}